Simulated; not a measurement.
{"formula": "Zn2SiO4", "space_group": "I-42d", "property": "point defect", "of": {"defect": "Si on Zn's site"}, "method": {"name": "r²SCAN supercell at one k-point, searched from several starting structures in PBEsol, corrected for its size, and set against HSE06's band edges", "program": "VASP 6.6.1, with our DFT code for the band edges and the permittivity, and pydefect 0.10.1 for the correction", "known_error": "This sort of defect wasn't checked systematically, but donors' levels deeper than 0.1 eV were 0.4 eV from measured ones on average, and anion vacancies' 0.6 eV; formation energies were 0.5 eV off for Schottky and Frenkel pairs, nearly all in halides, and a like calculation of neutral oxygen vacancies was 0.8 eV off."}, "notes": ["Charges from +2 to 0 were calculated, in a supercell of 56 atoms whose images lie 9.5 Å apart. There, at one mean-value k-point, away from Γ, VASP relaxed nine defect structures with PBEsol, and then, with r²SCAN, the best at each charge that the defect held. A relaxation stops, often at its first step in the second functional, once it is predicted to gain under 4 meV more in the first or 8 meV in the second, and that gain is counted. One that runs out of steps may have up to 50 meV left. The size correction (after Kumagai and Oba) uses a static permittivity of 8.8 to 9.0 by axis.", "The remaining notes are on the crystal's structure and ground state.", "The measured crystal that matches it was made under high pressure, and may be only metastable at normal pressure.", "A real form can lie above another if it is made at high pressure or temperature. DFT can also misrank two forms, as r²SCAN puts rutile above anatase, and hcp Co above bcc.", "The gap in r²SCAN is typically 20 to 30% too narrow, by our tests."], "caution": "Some of these results are doubtful; see the notes after them.", "values": {"host_band_gap_eV": 4.74, "stable_charges": [2, 1, 0], "further_charges_may_be_stable": true, "transition_levels": [{"charges": "+2/+1", "above_valence_band_eV": 4.5, "below_conduction_band_eV": 0.24, "kind": "shallow donor"}, {"charges": "+1/0", "above_valence_band_eV": 4.57, "below_conduction_band_eV": 0.17}], "formation_energy_with_fermi_level_at_valence_band_top_eV": {"+2": -4.51, "+1": -0.01, "0": 4.56}, "formation_energy_with_fermi_level_in_mid_gap_eV": 0.23, "growth_for_these_energies": {"favours_the_defect": "most", "chemical_potentials_from_elements_at_0_K_eV": {"Si": -2.4, "Zn": 0.0}, "in_equilibrium_with": ["elemental Zn", "solid SiO₂ from the Materials Project"]}, "opposite_growth": {"chemical_potentials_from_elements_at_0_K_eV": {"Si": -6.99, "Zn": -2.17}, "in_equilibrium_with": ["O₂ gas at 1000 K and 1 bar", "solid ZnO from the Materials Project"], "adds_to_formation_energy_eV": 2.42}}, "structure": {"cell": {"a": 7.013, "c": 6.441}, "sites": [["Zn", "8d", 0.3438, 0.25, 0.125], ["Si", "4a", 0, 0, 0], ["O", "16e", 0.0151, 0.693, 0.3921]], "relaxed_in": "r²SCAN", "starting_structure": "a measured one from the Crystallography Open Database"}, "ground_state": {"method": "r²SCAN", "program": "our DFT code", "energy_above_hull_meV_per_atom": 16, "magnetic_order": "none"}, "notes_on_the_results": {"notes": ["Aligned by the mean electrostatic potential, HSE06's valence-band top lies 0.94 eV below r²SCAN's, and its conduction-band bottom 0.39 eV above r²SCAN's, whose gap is 3.41 eV with the supercell's settings. Unless it is said below, a deep level stays put while those edges move, so its depth changes by that edge's shift.", "The level (+2/+1) is shallow: no deeper state of its electron was found by a search that began in PBEsol, and a hydrogen-like model with a calculated band mass of 0.36 free-electron masses binds it by roughly 0.24 eV.", "At a charge of +2, it has 4 O at 1.67 Å, where Zn had 4 O at 1.96 Å. At a charge of 0, it has 4 O at 1.77 to 1.88 Å, where Zn had 4 O at 1.96 Å, and lies 0.4 Å off the site.", "No run was made at a negative charge, since the search stops where PBEsol shows no level of the defect's own for more electrons, so such a state isn't ruled out.", "O₂ is taken as no richer than at 1000 K and 1 bar, and all else is at 0 K. With the Fermi level less than 2.25 eV above the valence-band top its energy is below zero, so it would form until it had pushed the Fermi level back.", "Only the nearest neighbours are listed, so longer bonds may be left out. HSE06 often makes so wide a gap too narrow, by a few tenths of an eV or, in the widest, by over 2 eV, so levels may lie further from one edge or both than is given, and one just inside the true gap may be missed. The edges' error also passes into the formation energies of charged states, and of those with a shallow or localised carrier.", "The remaining notes are on the crystal's structure and ground state.", "The crystal lies 16 meV per atom above another structure of this formula, a measured one (COD 9007627) in space group R-3."]}, "run_times": {"this_property": ["Our DFT code, r²SCAN single point (14 atoms, 4×4×4 k-mesh): 8 s on 4 vCPUs (AMD EPYC).", "Our DFT code, HSE06 single point with band energies (14 atoms, 32 k-points, bands at 1 k-point): 18 s on 16 vCPUs (AMD EPYC).", "Our DFT code, r²SCAN single point with band energies (14 atoms, 5×5×5 k-mesh, bands at 4 k-points): 11 s on 4 vCPUs (AMD EPYC).", "Our DFT code, r²SCAN DFPT Γ-point phonons, permittivity and Born charges with their ground state (14 atoms, 4×4×4 k-mesh, further k-points of its own for the field's response): 22 s on 16 vCPUs (AMD EPYC).", "pydefect, finite-size charge corrections, 5 runs: 2 to 3 s each on 4 vCPUs, summing to 11 s.", "Its runs, timed or not, include those on the perfect crystal, and any on an element, but not those behind its hull of competing phases."]}}